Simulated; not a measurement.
{"material": "amorphous SiO₂/largely crystalline HfO₂ with an oxide layer of Te", "family": "dipole layers between amorphous silica and largely crystalline hafnia", "design": {"dopant": "Te", "codopant": null, "share": 50}, "added_cations_1e14_per_cm2": {"Te": 7.26}, "method": "Learned potentials made this structure. NEP89 quenched the two films, and PET-MAD relaxed them, and then, with every mass set to 25 u, melted the middle of the stack at 5000 K, held it at 3200 K for 4.5 ps, cooled it to 1400 K in 9 ps and then to 100 K, and relaxed it. r²SCAN at 500 eV (PAW, Γ point, dipole correction) then relaxed it for up to 12 steps, towards 0.12 eV/Å. Atoms tagged 0 stayed where the potentials put them, and those tagged 2 moved as one body. The undoped stacks' and crystalline oxides' values were calculated beforehand in the DFT code, with the same PAW files. A threshold shift is the vacuum step of a blank, which is the same stack with a layer of HfO₂, less this stack's.", "check_against_measurements": "This method missed its check: for six elements, differences between mean shifts were 0.32 V off, where 0.25 was allowed and predicting no change gives 0.44. That supports a large change's direction, and not its size. The other quantities are unchecked. No measured shift was compared for Te.", "limits": "There is no silicon channel, gate metal or fixed charge, and the layer was put at the interface by hand. The potentials have no explicit long-range electrostatics. PET-MAD's energies favour large dipoles more than r²SCAN's do, so it probably exaggerates differences between layers. The slab's free faces can set its gap. The melt's height is fixed by an assumed volume for each oxide, which the added thickness mostly repeats.", "note": "This is one small glass. Its step scatters from glass to glass by 0.6 to 1.2 V, depending on the layer, so only the mean of many is a prediction. A state's shares are as the DFT code divides it among the atoms, and another division would give other shares.", "zero_of_the_shifts": "The blank only adds HfO₂ to HfO₂, which should shift nothing, yet its vacuum step lies 0.26 ± 0.05 V from that of the stack with no layer, for an unknown cause. So the zero of these shifts is unsure by about that much, and those from the blank were mostly more negative than the measured ones.", "threshold_shift_of_all_cells_V": {"mean": -0.907, "standard_error": 0.072, "cells": 128, "mean_from_the_stack_with_no_layer": -0.642}, "r2SCAN": {"vacuum_step_hafnia_less_silica_eV": -1.315, "slab_gap_eV": 2.855, "highest_filled_state_shares": {"Si": 0.01, "O": 0.82, "Hf": 0.02, "Te": 0.15}, "lowest_empty_state_shares": {"Si": 0.05, "O": 0.45, "Hf": 0.0, "Te": 0.5}, "threshold_shift_V": -0.48, "largest_force_left_eV_per_angstrom": 0.112, "dopants": {"Te": {"effective_coordination_number": 3.41, "oxygen_bond_angstrom": 1.946, "share_of_its_oxygens_on_Si": 0.38, "share_of_its_oxygens_on_Hf": 0.5}}, "Si_O_Si_bridges": 42, "oxygens_on_one_Si": 13, "O_O_bonds": 0}, "structure_from_the_learned_potentials": {"cell_angstrom": [10.5, 10.5, 30.0], "elements": "Si O O Si O O Si O O O O O O O O O O O Si Si O Si O O O O Si Si O O Si O O Si Si O Si O Si Si O O O O Si Si O O O O O O O Si Si O O O Si Si Si O O Si O O O Si O O O Si O O O O Hf O O O O Hf O O O O Hf O O O O O O Hf O Hf O O Hf O O O O Hf Hf Hf Hf Hf O Hf Hf Hf Hf O Hf Hf Hf O Hf O O O O Hf O Hf O O O O O O O O O O Hf O O Hf O Hf O O O O O O O O O Te Te Te Te O O Te O O O Te O O O Te O Te", "tags": "001001101000110110010000100110111011001001111000011011011100100101110101111211211112112222121222212212221121211121221122111221112212122211222112111111111111111111111111", "positions_angstrom": [[9.808, 4.388, 6.123], [6.827, 3.411, 7.917], [9.783, 4.482, 17.24], [0.954, 9.727, 6.57], [6.502, 7.398, 5.575], [4.871, 7.117, 10.062], [2.856, 4.394, 9.131], [2.878, 5.903, 8.479], [8.469, 7.533, 9.954], [0.759, 0.532, 5.585], [5.803, 4.938, 6.127], [9.678, 7.114, 7.578], [2.482, 8.232, 16.455], [6.351, 2.018, 9.982], [9.866, 4.404, 7.738], [2.858, 8.353, 9.116], [8.404, 7.793, 14.686], [4.779, 7.23, 7.412], [6.358, 0.833, 6.559], [9.744, 7.19, 14.023], [8.28, 4.0, 5.729], [10.03, 7.358, 6.015], [0.396, 3.266, 5.63], [7.738, 0.859, 7.457], [6.122, 4.588, 10.23], [0.888, 8.255, 5.889], [6.811, 3.658, 6.32], [9.034, 6.433, 11.062], [6.526, 3.497, 12.665], [4.859, 0.7, 7.275], [10.327, 4.104, 9.343], [2.575, 6.366, 14.489], [8.767, 3.331, 9.616], [3.263, 0.778, 7.709], [5.839, 3.423, 9.184], [2.831, 4.427, 10.761], [3.914, 7.117, 8.755], [10.159, 9.804, 7.592], [4.26, 9.625, 13.197], [6.037, 6.415, 6.77], [4.265, 3.652, 8.736], [2.351, 1.966, 11.643], [3.847, 10.397, 11.796], [1.42, 3.817, 8.745], [2.165, 7.901, 14.913], [0.844, 1.93, 6.435], [7.196, 6.24, 7.928], [6.655, 10.052, 5.578], [10.175, 5.834, 5.449], [1.499, 9.988, 10.848], [10.081, 5.594, 10.131], [2.39, 1.992, 6.998], [2.852, 7.306, 11.683], [2.76, 0.613, 10.877], [7.415, 8.677, 5.972], [9.788, 7.194, 12.326], [0.318, 3.343, 10.876], [3.202, 0.885, 9.341], [9.21, 0.554, 8.104], [8.287, 7.394, 8.347], [1.755, 3.5, 11.588], [6.299, 2.237, 5.714], [8.869, 8.301, 5.327], [4.545, 7.148, 11.666], [10.222, 1.77, 7.635], [5.659, 2.378, 15.677], [5.186, 5.822, 12.293], [6.402, 4.837, 11.816], [7.6, 8.695, 7.614], [8.949, 0.551, 9.723], [2.43, 9.941, 7.239], [2.506, 4.756, 14.368], [0.574, 7.994, 14.493], [6.286, 0.125, 20.923], [6.264, 5.458, 21.043], [6.302, 9.002, 24.661], [9.808, 4.132, 19.292], [0.905, 8.072, 18.69], [2.804, 9.004, 24.663], [8.326, 10.282, 15.804], [9.681, 7.957, 20.485], [8.014, 6.695, 20.597], [4.52, 8.035, 18.61], [4.548, 6.599, 22.659], [2.783, 7.966, 20.375], [3.178, 1.723, 15.164], [4.547, 2.601, 24.235], [9.8, 6.563, 24.62], [1.05, 9.323, 22.85], [2.8, 3.749, 24.673], [8.04, 2.937, 18.955], [6.298, 1.308, 24.606], [4.563, 5.18, 19.069], [2.801, 10.438, 23.13], [1.043, 1.353, 22.65], [6.302, 10.439, 23.133], [4.546, 1.348, 22.65], [9.8, 5.433, 20.982], [9.802, 10.443, 23.136], [9.802, 9.006, 24.668], [0.996, 2.907, 18.971], [4.551, 9.321, 22.844], [8.051, 1.352, 22.654], [4.552, 7.855, 24.24], [2.696, 4.175, 19.203], [6.11, 9.389, 18.912], [1.048, 2.601, 24.24], [2.742, 9.094, 18.268], [6.295, 3.75, 24.663], [1.11, 6.834, 20.475], [6.333, 4.071, 19.477], [8.025, 1.536, 20.523], [8.053, 7.855, 24.24], [3.122, 3.047, 17.452], [6.299, 5.189, 23.139], [2.799, 5.19, 23.145], [4.491, 6.821, 20.355], [9.946, 1.065, 17.567], [1.051, 7.857, 24.245], [9.798, 1.31, 24.611], [7.945, 5.407, 19.109], [6.341, 2.735, 20.954], [9.786, 2.644, 20.772], [9.8, 5.193, 23.146], [8.054, 6.601, 22.658], [4.581, 1.396, 20.559], [9.727, 0.126, 20.842], [2.838, 0.36, 21.119], [8.051, 4.075, 22.853], [8.055, 9.324, 22.848], [7.675, 0.342, 18.802], [2.801, 6.562, 24.616], [6.427, 7.91, 20.318], [2.796, 1.308, 24.601], [1.05, 4.076, 22.858], [6.304, 6.559, 24.611], [1.154, 1.541, 20.532], [1.088, 5.407, 19.078], [4.546, 4.072, 22.848], [8.049, 2.603, 24.24], [9.798, 3.752, 24.672], [4.526, 1.321, 17.141], [2.802, 5.49, 20.971], [1.046, 6.604, 22.662], [1.731, 4.183, 13.04], [2.721, 0.409, 17.206], [4.04, 4.216, 14.364], [2.964, 2.758, 20.55], [7.832, 5.645, 11.783], [5.809, 10.235, 16.923], [1.204, 10.412, 19.273], [8.743, 4.552, 15.693], [10.038, 9.437, 19.147], [6.993, 8.906, 15.768], [8.225, 1.341, 17.029], [5.214, 2.456, 18.72], [7.337, 8.273, 17.526], [8.129, 2.002, 10.753], [5.107, 8.361, 12.556], [4.399, 0.053, 19.004], [9.867, 5.597, 14.482], [1.72, 2.312, 16.359], [1.652, 4.119, 15.593], [2.968, 8.971, 13.954], [5.127, 0.106, 14.096], [4.756, 2.4, 14.034], [9.09, 2.797, 15.209], [1.589, 8.121, 10.516]]}, "structure_after_r2SCAN": {"cell_angstrom": [10.5, 10.5, 30.0], "elements": "Si O O Si O O Si O O O O O O O O O O O Si Si O Si O O O O Si Si O O Si O O Si Si O Si O Si Si O O O O Si Si O O O O O O O Si Si O O O Si Si Si O O Si O O O Si O O O Si O O O O Hf O O O O Hf O O O O Hf O O O O O O Hf O Hf O O Hf O O O O Hf Hf Hf Hf Hf O Hf Hf Hf Hf O Hf Hf Hf O Hf O O O O Hf O Hf O O O O O O O O O O Hf O O Hf O Hf O O O O O O O O O Te Te Te Te O O Te O O O Te O O O Te O Te", "tags": "001001101000110110010000100110111011001001111000011011011100100101110101111211211112112222121222212212221121211121221122111221112212122211222112111111111111111111111111", "positions_angstrom": [[9.808, 4.388, 6.123], [6.827, 3.411, 7.917], [9.908, 4.101, 16.488], [0.954, 9.727, 6.57], [6.502, 7.398, 5.575], [4.916, 7.084, 10.021], [2.852, 4.386, 9.13], [2.878, 5.903, 8.479], [8.538, 7.602, 9.923], [0.759, 0.532, 5.585], [5.803, 4.938, 6.127], [9.678, 7.114, 7.578], [2.868, 7.881, 16.153], [6.325, 2.063, 10.001], [9.866, 4.404, 7.738], [2.903, 8.365, 9.114], [8.632, 7.314, 14.543], [4.779, 7.23, 7.412], [6.358, 0.833, 6.559], [9.996, 6.915, 13.807], [8.28, 4.0, 5.729], [10.03, 7.358, 6.015], [0.396, 3.266, 5.63], [7.738, 0.859, 7.457], [6.188, 4.68, 10.104], [0.888, 8.255, 5.889], [6.811, 3.658, 6.32], [9.144, 6.485, 10.963], [6.913, 3.497, 12.354], [4.859, 0.7, 7.275], [10.333, 4.079, 9.335], [2.873, 6.206, 14.149], [8.765, 3.352, 9.682], [3.263, 0.778, 7.709], [5.842, 3.434, 9.173], [2.834, 4.386, 10.764], [3.914, 7.117, 8.755], [10.159, 9.804, 7.592], [4.335, 9.553, 13.083], [6.037, 6.415, 6.77], [4.265, 3.652, 8.736], [2.356, 1.883, 11.589], [3.968, 10.377, 11.708], [1.426, 3.796, 8.732], [2.386, 7.676, 14.656], [0.844, 1.93, 6.435], [7.196, 6.24, 7.928], [6.655, 10.052, 5.578], [10.175, 5.834, 5.449], [1.571, 9.902, 10.887], [10.139, 5.603, 10.048], [2.39, 1.992, 6.998], [2.908, 7.22, 11.605], [2.799, 0.542, 10.849], [7.415, 8.677, 5.972], [10.004, 7.22, 12.161], [0.339, 3.355, 10.878], [3.21, 0.859, 9.326], [9.21, 0.554, 8.104], [8.287, 7.394, 8.347], [1.78, 3.415, 11.58], [6.299, 2.237, 5.714], [8.869, 8.301, 5.327], [4.6, 7.064, 11.617], [10.222, 1.77, 7.635], [5.943, 2.263, 15.196], [5.312, 5.763, 12.232], [6.571, 4.896, 11.656], [7.6, 8.695, 7.614], [8.94, 0.584, 9.708], [2.43, 9.941, 7.239], [2.769, 4.597, 14.265], [0.772, 7.7, 14.402], [6.526, -0.08, 20.222], [6.508, 5.2, 20.306], [6.544, 8.762, 23.942], [10.011, 3.917, 18.527], [1.14, 7.846, 18.112], [3.046, 8.765, 23.944], [8.499, 9.871, 15.184], [9.887, 7.731, 19.837], [8.248, 6.445, 19.883], [4.826, 7.815, 18.084], [4.791, 6.359, 21.94], [3.023, 7.712, 19.761], [3.381, 1.644, 14.622], [4.789, 2.361, 23.516], [10.043, 6.323, 23.901], [1.293, 9.084, 22.131], [3.043, 3.51, 23.953], [8.295, 2.674, 18.251], [6.54, 1.068, 23.887], [4.812, 4.921, 18.341], [3.043, 10.199, 22.41], [1.285, 1.113, 21.931], [6.545, 10.2, 22.414], [4.789, 1.109, 21.93], [10.022, 5.199, 20.265], [10.044, 10.203, 22.417], [10.044, 8.767, 23.948], [1.234, 2.618, 18.038], [4.794, 9.082, 22.125], [8.293, 1.112, 21.934], [4.795, 7.615, 23.52], [2.951, 4.007, 18.412], [6.371, 9.178, 18.431], [1.29, 2.361, 23.521], [3.016, 8.893, 17.84], [6.538, 3.51, 23.944], [1.323, 6.573, 19.796], [6.585, 3.797, 18.727], [8.284, 1.324, 19.822], [8.296, 7.616, 23.521], [3.486, 2.554, 17.007], [6.541, 4.95, 22.42], [3.042, 4.951, 22.426], [4.761, 6.549, 19.704], [10.21, 0.723, 16.783], [1.294, 7.617, 23.526], [10.041, 1.071, 23.891], [8.202, 5.15, 18.376], [6.588, 2.528, 20.267], [10.109, 2.426, 19.988], [10.043, 4.953, 22.427], [8.296, 6.361, 21.939], [4.819, 1.234, 19.845], [9.942, -0.113, 20.158], [3.081, 0.146, 20.394], [8.294, 3.835, 22.134], [8.297, 9.084, 22.128], [7.99, 0.091, 18.156], [3.043, 6.322, 23.897], [6.668, 7.685, 19.805], [3.039, 1.068, 23.882], [1.292, 3.837, 22.139], [6.546, 6.32, 23.891], [1.43, 1.328, 19.822], [1.279, 5.146, 18.377], [4.788, 3.832, 22.128], [8.291, 2.364, 23.521], [10.04, 3.512, 23.953], [4.795, 0.963, 16.425], [3.038, 5.235, 20.233], [1.289, 6.364, 21.943], [1.843, 3.941, 13.091], [2.91, 0.116, 16.54], [4.307, 4.089, 14.054], [3.161, 2.563, 19.778], [7.918, 5.798, 11.72], [6.131, 9.897, 16.432], [1.397, 10.201, 18.611], [8.858, 4.182, 14.96], [10.254, 9.182, 18.49], [7.21, 8.468, 15.381], [8.474, 0.979, 16.327], [5.608, 2.107, 18.017], [7.64, 7.968, 17.147], [8.103, 2.025, 10.81], [5.19, 8.295, 12.463], [4.616, -0.178, 18.368], [10.107, 5.279, 13.956], [1.908, 2.046, 16.033], [2.122, 4.1, 15.667], [3.009, 8.886, 13.746], [5.208, -0.004, 14.022], [4.918, 2.299, 13.638], [9.254, 2.468, 14.432], [1.63, 8.061, 10.479]]}, "run_times": ["melt and quench of 2 cells with the learned potential PET-MAD, 64 runs (168 atoms): 2,813 to 6,024 s each on 4 vCPUs (AMD EPYC, Intel Xeon).", "r²SCAN relaxation, 128 runs (168 atoms): 122 to 810 s each on 16 vCPUs (AMD EPYC, Intel Xeon).", "HSE06 single point, 4 runs (168 atoms): 427 to 714 s each on 16 vCPUs (AMD EPYC, Intel Xeon)."]}